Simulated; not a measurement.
{"formula": "Si", "space_group": "Fd-3m", "property": "point defect", "of": {"defect": "interstitial F"}, "method": {"name": "r²SCAN supercell at one k-point, searched from several starting structures in PBEsol, corrected for its size, and set against HSE06's band edges, with the energies from a larger supercell of 256 atoms", "program": "VASP 6.6.1, with our DFT code for the band edges and the permittivity, and pydefect 0.10.1 for the correction", "known_error": "This sort of defect wasn't checked systematically, but donors' levels deeper than 0.1 eV were 0.4 eV from measured ones on average, and anion vacancies' 0.6 eV; formation energies were 0.5 eV off for Schottky and Frenkel pairs, nearly all in halides, and a like calculation of neutral oxygen vacancies was 0.8 eV off; those tests had no larger supercell. None of our checks against measurement used the larger supercell that is used here, or its k-point."}, "notes": ["Charges from +1 to −1 were calculated, in a supercell of 54 atoms whose images lie 11.5 Å apart. There, at one mean-value k-point, away from Γ, VASP relaxed nine defect structures with PBEsol, and then, with r²SCAN, the best at each charge that the defect held. A relaxation stops, often at its first step in the second functional, once it is predicted to gain under 4 meV more in the first or 8 meV in the second, and that gain is counted. One that runs out of steps may have up to 50 meV left. The size correction (after Kumagai and Oba) uses a static permittivity of 11.7.", "F₂ is taken as no richer than at 1000 K and 1 bar, and all else is at 0 K.", "Only the nearest neighbours are listed, so longer bonds may be left out."], "structure": {"origin_choice": 2, "cell": {"a": 5.444}, "sites": [["Si", "8a", 0.125, 0.125, 0.125]], "relaxed_in": "r²SCAN", "starting_structure": "a measured one from the Crystallography Open Database"}, "values": {"host_band_gap_eV": 1.15, "stable_charges": null, "transition_levels": [{"charges": "+1/-1", "above_valence_band_eV": null, "below_conduction_band_eV": null}], "formation_energy_with_fermi_level_at_valence_band_top_eV": {"+1": 1.74, "-1": 3.37}, "formation_energy_with_fermi_level_in_mid_gap_eV": 2.32, "growth_for_these_energies": {"favours_the_defect": "most", "chemical_potentials_from_elements_at_0_K_eV": {"F": -4.23}, "in_equilibrium_with": ["solid SiF₄ from the Materials Project"]}}, "ground_state": {"method": "r²SCAN", "program": "our DFT code", "energy_above_hull_meV_per_atom": 0, "magnetic_order": "none"}, "notes_on_the_results": {"notes": ["Aligned by the mean electrostatic potential, HSE06's valence-band top lies 0.27 eV below r²SCAN's, and its conduction-band bottom 0.09 eV above r²SCAN's, whose gap is 0.79 eV with the supercell's settings. Unless it is said below, a deep level stays put while those edges move, so its depth changes by that edge's shift.", "With r²SCAN, VASP also relaxed the states that come within 1 eV of being stable in a larger supercell, of 256 atoms whose images lie 18.9 Å apart, and corrected them likewise. That changed their energies by +0.26 eV at +1 and −0.05 eV at −1. That cell is body-centred cubic, and its one k-point, the zone's corner P, at (¼, ¼, ¼), keeps the whole symmetry of a tetrahedral site. The first cell's k-point doesn't, and so it splits degenerate levels, and can lower a defect's energy and distort it falsely. So a distortion that is described here may be partly or wholly false. The results include those changes, while the structures and the energy of any state that wasn't run there are the first cell's. Counting from the valence-band top, the first cell alone gave (+1/−1) at 0.97 eV. Not all of that is settled. A still larger cell might move (+1/−1) and the formation energy by up to as much again, either way.", "No state at a charge of 0 was run in the larger supercell, since none was held and nearly stable in the first, though one might be there. That leaves the list of stable charges and the level (+1/−1) unsettled.", "At a charge of −1, it has 10 Si at 2.31 to 2.78 Å. At a charge of +1, it has 2 Si at 1.77 Å.", "From its element at 0 K, whatever else that would form, it costs 4.23 eV less.", "These numbers aren't settled, and are only for information. The charges that came out stable are +1 and −1. Counted from the valence-band top, the runs put the level (+1/−1) at 0.81 eV.", "The remaining notes are on the crystal's structure and ground state.", "At its size, the gap in r²SCAN is typically 20 to 40% too narrow, by our tests, and can be under half the real one."]}, "run_times": {"this_property": ["Our DFT code, r²SCAN single point (2 atoms, 6×6×6 k-mesh): 5 s on 4 vCPUs (Intel Xeon).", "Our DFT code, HSE06 single point with band energies (2 atoms, 7×7×7 k-mesh, bands at 3 k-points): 4 s on 16 vCPUs (Intel Xeon).", "Our DFT code, r²SCAN single point with band energies (2 atoms, 432 k-points, bands at 4 k-points): 5 s on 4 vCPUs (Intel Xeon).", "Our DFT code, r²SCAN DFPT Γ-point phonons, permittivity and Born charges with their ground state (2 atoms, 7×7×7 k-mesh, 12×12×12 k-mesh for the density and further k-points of its own for the field's response): 14 s on 4 vCPUs (Intel Xeon).", "pydefect, finite-size charge corrections, 11 runs: 2 to 4 s each on 4 vCPUs, summing to 26 s.", "Its runs, timed or not, include those on the perfect crystal, and any on an element, but not those behind its hull of competing phases."]}}